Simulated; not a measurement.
{"formula": "LiCoO2", "space_group": "R-3m", "property": "the gap in a hybrid made for molecules, with unscreened exchange at long range", "method": {"name": "a long-range corrected hybrid, starting from the crystal as relaxed in r²SCAN+U (U = 2.3 eV on Co)", "program": "dft", "settings": {"hybrid": "LC-wPBE"}, "run_in": "LC-ωPBE", "as_run": ["The DFT code calculated the crystal as relaxed in r²SCAN+U, with no atom moved, in LC-ωPBE, which has no exact exchange at short range and 100% at long range, on PBE."], "in_general": "CAM-B3LYP (Yanai et al., 2004) and LC-ωPBE (Vydrov and Scuseria, 2006) lack a crystal's screening. Spin–orbit coupling and zero-point motion are left out. Allowing for those, in our tests CAM-B3LYP's gaps were 1 to 3 eV too wide in semiconductors and main-group oxides, and LC-ωPBE's 4 to 5, reaching 5 and 7 with partly filled d shells. CAM-B3LYP was within about 1 eV in alkali halides and alkaline-earth fluorides. The DFT code gives the levels and the moments. Our own scripts find the band edges, taking levels between the k-mesh's points from a like hybrid of shorter range.", "caveats": ["If this gap lies between the filled and the empty d levels of Co, a hybrid may overstate it, since in pyrite HSE06 sets such levels over 1 eV farther apart than GW does (Zhang and Jiang, 2021, Front. Chem. 9, 747972)."]}, "values": {"band_gap_by_LC-ωPBE_in_eV": 9.62}, "structure": {"cell": {"a": 2.807, "c": 14.002}, "sites": [["Li", "3a", 0, 0, 0], ["Co", "3b", 0, 0, 0.5], ["O", "6c", 0, 0, 0.2398]], "relaxed_in": "r²SCAN+U (U = 2.3 eV on Co)", "starting_structure": "a measured one from the Crystallography Open Database"}, "notes_on_the_results": {"notes": ["The DFT code calculated the crystal as relaxed in r²SCAN+U, with no atom moved, in LC-ωPBE, which has no exact exchange at short range and 100% at long range, on PBE.", "Band gap (LC-ωPBE): 9.62 eV, indirect, from a point near k = (0.16, 0.01, 1.37) to a point near k = (0.27, 0, 1.14). At their nearest, the two edges' k-points lie 0.27 Å⁻¹ apart. The least direct gap is 9.70 eV, at a point near k = (0.23, 0, 1.17). If this gap lies between the filled and the empty d levels of Co, a hybrid may overstate it, since in pyrite HSE06 sets such levels over 1 eV farther apart than GW does (Zhang and Jiang, 2021, Front. Chem. 9, 747972). r²SCAN+U's own gap is 2.86 eV, and its least direct gap is 2.95 eV. Here k is in the reciprocal axes of the conventional cell."]}, "run_times": {"this_calculation": ["LC-ωPBE single point (4 atoms, 256 k-points): 14 s on 16 vCPUs (Intel Xeon).", "The DFT code, double-range-separated hybrid single point with band energies (4 atoms, 256 k-points, bands at 5 k-points): 76 s on 16 vCPUs (Intel Xeon).", "Together these used 24 vCPU-minutes."]}}